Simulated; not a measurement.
{"formula": "PuZn2P2", "space_group": "P-3m1", "property": "Bader charges", "method": {"name": "r²SCAN, with Bader's analysis of the density", "program": "our DFT code", "known_error": "In our tests on over 100 crystals, our DFT code's and VASP's mean charges of an element differed by 0.01 e in the median, and by about 0.3 e at most, in perchlorates, where our DFT code's match a calculation with all the electrons."}, "notes": ["A Bader charge is not an oxidation state: in a salt it's usually smaller, and in an alloy it also counts how the atoms share the space.", "Our own script averages the atoms' charges, and gives any maximum of the density on a bond between two like atoms of a non-metal or metalloid to those atoms.", "Electrons between the atoms, as in an electride, count as an atom's unless the density has a maximum there.", "The values leave out spin–orbit coupling.", "The remaining notes are on the crystal's structure and ground state.", "A partly filled 5f shell has several states in r²SCAN, and a calculation can end in one that is up to 0.1 eV per atom above the lowest, with another gap and another ranking of the magnetic orders. In our tests, r²SCAN's volumes for metals with moments on plutonium ran from 6% too small to 10% too large.", "The ground state's moments on plutonium are the spins alone, without the orbital moments that spin–orbit coupling brings. The real moments on plutonium, and their order, may be quite different, and in many such metals they vanish.", "DFT can miss strong correlation in the 5f bands of plutonium, so the real states at the Fermi level may be quite different.", "r²SCAN can give a metal moments that are too large, or that the real one lacks, and can choose the wrong order."], "structure": {"cell": {"a": 4.026, "c": 6.698}, "sites": [["Pu", "1a", 0, 0, 0], ["Zn", "2d", "1/3", "2/3", 0.3632], ["P", "2d", "1/3", "2/3", 0.7361]], "relaxed_in": "r²SCAN", "starting_structure": "a calculated one, made by putting other elements into a structure from the Materials Project or the Crystallography Open Database and relaxing it with the learned potential PET-OMat"}, "values": {"mean_charges_e": {"Pu": 1.37, "Zn": 0.59, "P": -1.28}, "mean_basin_volumes_Å3": {"Pu": 21.2, "Zn": 13.5, "P": 22.9}}, "ground_state": {"method": "r²SCAN", "program": "our DFT code", "energy_above_hull_meV_per_atom": 0, "magnetic_order": "ferromagnetic"}, "notes_on_the_results": {"notes": ["The remaining notes are on the crystal's structure and ground state.", "Spin–orbit coupling takes the ground state's density of states at the Fermi level from 0.19 to 0.15 per eV per atom."]}, "run_times": {"this_property": ["Our DFT code, r²SCAN single point with Bader charges (5 atoms, 1,176 k-points, spin-polarised): 85 s on 4 vCPUs (Intel Xeon)."]}}